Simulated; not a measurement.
{"formula": "ScAl", "space_group": "Pm-3m", "property": "relaxed structure and ground state", "method": {"name": "B3LYP", "program": "dft", "in_general": "The crystal is relaxed with density functional theory in a plane-wave PAW code, using B3LYP, a hybrid functional that was fitted to molecules, with a fifth of exact exchange, with spin. DFT starts from a learned potential's guess (PET-MAD or PET-OMat) where that lies near the starting structure, and from the starting structure too where the guess goes far. A few collinear magnetic orders are tried wherever a moment survives, and the relaxation keeps the starting symmetry unless such an order lowers it. All this is at 0 K, for perfectly ordered crystals, without zero-point energy, spin–orbit coupling, a Hubbard U or long-range dispersion forces. Here r²SCAN relaxes each crystal first and searches its magnetic orders. B3LYP then relaxes it again on a coarser k-mesh, and its energy is corrected to the usual mesh by the change that r²SCAN shows between the two. In HSE06, where we tested it, that leaves an error of about 2 meV per atom in an insulator, and up to 20 in a metal. Where both functionals give a crystal no moments and a gap of over 0.15 eV, and r²SCAN shows that the coarser mesh displaces its structure, that is corrected in the same way."}, "notes": ["B3LYP began from r²SCAN's result, and ran on a coarser k-mesh. Its energy is corrected to the usual mesh by the change that r²SCAN shows between the two, which in a metal leaves it uncertain by 5 to 20 meV per atom."], "values": {"volume_Å3_per_atom": 19.34, "density_g_per_cm3": 3.09, "formation_energy_eV_per_atom": -0.51, "band_gap_eV": 0.0, "magnetic_order": "none"}, "structure": {"cell": {"a": 3.382}, "sites": [["Sc", "1a", 0, 0, 0], ["Al", "1b", 0.5, 0.5, 0.5]], "relaxed_in": "B3LYP", "starting_structure": "a calculated one from the Materials Project", "before_relaxation": {"space_group": "Pm-3m", "cell": {"a": 3.37}, "sites": [["Sc", "1a", 0, 0, 0], ["Al", "1b", 0.5, 0.5, 0.5]]}}, "notes_on_the_results": {"notes": ["Relaxed ScAl: space group Pm-3m, 2 atoms in the primitive cell, 19.34 Å³ per atom, 3.09 g/cm³", "Neighbours: Sc has 8 Al at 2.93 Å and 6 Sc at 3.38 Å. Al has 8 Sc at 2.93 Å [cube]. The shortest Al–Al distance is 3.38 Å.", "Formation energy: −0.510 eV per atom, from hcp Sc (space group P6_3/mmc, ferromagnetic in the lowest state that our search found in B3LYP, unlike the real metal) and fcc Al (space group Fm-3m).", "Magnetism: no moments. No lower state with moments came from a search in r²SCAN.", "r²SCAN had relaxed the crystal to 19.14 Å³ per atom.", "Band gap (B3LYP): none, so it is a metal."]}, "run_times": {"this_calculation": ["r²SCAN single point, 12 runs: from 2 s (2 atoms, 256 k-points, spin-polarised) to 6 s (4 atoms, 686 k-points, spin-polarised, light settings) on 4 vCPUs, summing to 52 s.", "r²SCAN relaxation, 3 runs (2 atoms, 4 steps): from 5 s to 9 s (both of those: 2,916 k-points, spin-polarised) on 4 vCPUs (Intel Xeon 6975P-C), summing to 21 s.", "B3LYP relaxation (2 atoms, 1,024 k-points, 4 steps): 53 s on 16 vCPUs (AMD EPYC).", "Together these used 19 vCPU-minutes."]}}